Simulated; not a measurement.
{"formula": "NiAu2Zn", "space_group": "Fm-3m", "property": "band gap", "method": {"name": "HSE06, without phonons or spin–orbit coupling", "program": "dft", "known_error": "In our tests HSE06 closed several narrow gaps, of up to 0.3 eV, and an optical one of 0.75 eV. A zero can also be false where the real crystal has a lower symmetry."}, "values": {"band_gap_eV": 0.0, "band_gap_with_spin_orbit_eV": null}, "structure": {"cell": {"a": 6.164}, "sites": [["Ni", "4a", 0, 0, 0], ["Au", "8c", 0.25, 0.25, 0.25], ["Zn", "4b", 0.5, 0.5, 0.5]], "relaxed_in": "r²SCAN", "starting_structure": "a calculated one from the Alexandria database"}, "ground_state": {"method": "r²SCAN", "program": "dft", "energy_above_hull_meV_per_atom": 55, "band_gap_eV": 0.0, "band_gap_with_spin_orbit_eV": 0.0, "magnetic_order": "none"}, "notes_on_the_results": {"notes": ["HSE06 with spin–orbit coupling wasn't run, since so plain a metal would have no gap with it either.", "The remaining notes are on the crystal's structure and ground state.", "Another structure of this formula, one built by analogy in space group P4/mmm, lies 33 meV per atom below the crystal."]}, "run_times": {"this_property": ["HSE06 single point with band energies (4 atoms, 6×6×6 k-mesh, bands at 4 k-points): 6 s on 16 vCPUs (AMD EPYC)."]}}